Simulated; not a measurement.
{"formula": "Sm2Rh3Ge5", "space_group": "Ibam", "property": "magnetic moments under pressure", "method": {"name": "r²SCAN, from cells of slightly less and more volume with the shape and atoms relaxed, at 0 K", "program": "our DFT code", "known_error": "In our tests of r²SCAN on three strongly magnetic metals, the net moment's fall with pressure was within 12% of the measured one in two of them, but three times too small in YFe₂, and in 29 crystals whose d ln m/d ln V was 1 or more, another meta-GGA found no magnetic order in half, and typically differed by a factor of two in the rest; none of those tests used our PAW files with 4f in the core."}, "notes": ["The remaining notes are on the crystal's structure and ground state.", "Sm is calculated as trivalent, with its 4f electrons held in the core, so their moment and levels are left out. Its PAW file is pslibrary's, regenerated with an added f projector that was set by agreement with VASP."], "caution": "The crystal's structure or ground state is in some doubt; see the notes after the results.", "values": {"log_moment_slope_with_log_volume": null, "hydrostatic_bulk_modulus_GPa": 132}, "structure": {"cell": {"a": 10.063, "b": 11.947, "c": 6.006}, "sites": [["Sm", "8j", 0.2303, 0.3666, 0], ["Rh", "4a", 0, 0, 0.25], ["Rh", "8j", 0.1068, 0.6411, 0], ["Ge", "4b", 0.5, 0, 0.25], ["Ge", "8g", 0, 0.2222, 0.25], ["Ge", "8j", 0.1607, 0.0991, 0]], "relaxed_in": "r²SCAN", "starting_structure": "a calculated one from the Materials Project"}, "ground_state": {"method": "r²SCAN", "program": "our DFT code", "energy_above_hull_meV_per_atom": 0, "magnetic_order_without_4f_moments": "antiferromagnetic", "kind_of_order_is_decided_in_this_method": false}, "notes_on_the_results": {"notes": ["With 2% less and more volume (steps of 0.02 in ln V), and the shape and atoms relaxed, in the same magnetic order, the pressure changes by +2.75 and −2.53 GPa, which is a bulk modulus of 132 GPa. Each 1% of volume changes a by 0.25%, b by 0.24% and c by 0.51%.", "The moments are too weak for a slope, at 0.026 μB per atom. From the squeezed cell to the stretched one, the integral of the spin density's size is 0.018, 0.026 and 0.030 μB per atom.", "The remaining notes are on the crystal's structure and ground state.", "The crystal's relaxation began in space group C2/c with 20 atoms in the primitive cell, and ended within 0.03 Å of the higher symmetry of space group Ibam.", "The magnetic order is undecided, since the lowest states are too close to rank with confidence. DFT often gives a metal weak moments, outside its 4f shells, that the real one lacks, so this one's may not be real. In the real crystal, ordered 4f spins can induce such weak moments, and set their order."]}, "run_times": {"this_property": ["Our DFT code, r²SCAN relaxation in a fixed cell, 11 runs (40 atoms, 144 k-points, spin-polarised): from 7.5 min (3 steps) to 30 min (4 steps) on 16 vCPUs (Intel Xeon), summing to 2.8 h."]}}